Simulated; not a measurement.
{"formula": "Ca3Cu2O5", "space_group": "Immm", "property": "electronic permittivity and Born charges", "method": {"name": "HSE06 perturbation theory, with the ions held, on the structure from r²SCAN, in its magnetic order and averaged over that order's domains", "program": "dft", "known_error": "In our tests of HSE06 on 15 magnetic insulators, beside four in which it gave no value or didn't finish, the electronic permittivity was typically 6% from the measured one, and no crystal's mean error was much over 10%, except in two compounds of Eu, whose values were 20 and 51% too high."}, "notes": ["The indices and the reflectance, at normal incidence, hold well below the gap and above the vibrations, and the polarisability is by Clausius and Mossotti's relation. A single permittivity is a mean over directions, and the single index and the reflectance follow from the mean electronic permittivity. The principal indices are listed lowest first, and the birefringence is their spread.", "Tensors have x along a and y in the plane of a and b, and a Born tensor is that of the atom at its site's listed position, with a row for each direction of the field. An element's sites are numbered in the structure's order.", "The structure's stability wasn't tested in HSE06.", "The remaining notes are on the crystal's structure and ground state.", "r²SCAN can choose the wrong magnetic order, or give one to a crystal that really has none."], "caution": "Some of these results are doubtful; see the notes after them.", "structure": {"cell": {"a": 3.215, "b": 3.803, "c": 19.792}, "sites": [["Ca", "2a", 0, 0, 0], ["Ca", "4i", 0, 0, 0.1879], ["Cu", "4i", 0, 0, 0.4024], ["O", "2c", 0.5, 0.5, 0], ["O", "4i", 0, 0, 0.3046], ["O", "4j", 0.5, 0, 0.0962]], "relaxed_in": "r²SCAN", "starting_structure": "a calculated one, made by putting other elements into a structure from the Materials Project or the Crystallography Open Database and relaxing it with the learned potential PET-OMat"}, "values": {"electronic_permittivity": 4.43, "refractive_index": 2.1, "principal_refractive_indices": [1.896, 2.152, 2.248], "birefringence": 0.351, "reflectance_below_the_gap": 0.126, "electronic_polarisability_Å3_per_formula_unit": 15.4, "electronic_permittivity_tensor": [[3.6, 0, 0], [0, 5.05, 0], [0, 0, 4.63]], "born_charges_e": [{"site": "Ca1", "mean": 2.32, "tensor": [[2.73, 0, 0], [0, 2.28, 0], [0, 0, 1.97]]}, {"site": "Ca2", "mean": 2.46, "tensor": [[2.4, 0, 0], [0, 2.29, 0], [0, 0, 2.7]]}, {"site": "Cu", "mean": 1.7, "tensor": [[0.43, 0, 0], [0, 2.48, 0], [0, 0, 2.19]]}, {"site": "O1", "mean": -2.01, "tensor": [[-1.61, 0, 0], [0, -1.81, 0], [0, 0, -2.6]]}, {"site": "O2", "mean": -2.26, "tensor": [[-1.82, 0, 0], [0, -2.0, 0], [0, 0, -2.95]]}, {"site": "O3", "mean": -2.06, "tensor": [[-1.57, 0, 0], [0, -3.0, 0], [0, 0, -1.62]]}]}, "ground_state": {"method": "r²SCAN", "program": "dft", "energy_above_hull_meV_per_atom": 4, "magnetic_order": "antiferromagnetic"}, "notes_on_the_results": {"notes": ["Where the gap without exact exchange is narrow or closed, as it is here, HSE06's electronic permittivity can be far off.", "The remaining notes are on the crystal's structure and ground state.", "Without a U, the gap in r²SCAN of a compound with moments on an open d shell can be several times too narrow."]}, "run_times": {"this_property": ["HSE06 single point (20 atoms, 40 k-points, spin-polarised): 57 min on 16 vCPUs (AMD EPYC).", "HSE06 DFPT permittivity and Born charges with their ground state (20 atoms, 40 k-points, spin-polarised): 2.1 h on 16 vCPUs (Intel Xeon).", "Together these used 48 vCPU-hours."]}}